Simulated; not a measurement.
{"formula": "Ba8Bi4O17", "space_group": "P1", "property": "relaxed structure and formation energy", "method": {"name": "r²SCAN", "program": "dft", "known_error": "On oxides and halides in our tests, it missed measured formation enthalpies by 0.07 eV per atom and volumes by 1% on average. Its competing phases and elements may have used any of our builds. Put on one zero, their energies agreed within 0.13 meV per atom in nine of ten, but about one magnetic run in fifty ended in another state."}, "notes": ["A learned potential took the relaxation's first steps, and DFT finished it. No distortion of lower symmetry was looked for, except any that an order of spins or orbitals brings, so the crystal may be unstable against one.", "The values with spin–orbit coupling rest on a further run, with no atom moved. All the others leave it out. In our tests on four compounds of Pb, formation energies lay 0.12 eV per atom below measured enthalpies on average without the coupling, and 0.03 below with it.", "The hull is built from a list of measured and predicted phases of these elements, in the same method. Most of those were relaxed by a learned potential and then loosely by DFT, which in a few left the potential's cell as it was.", "Without spin–orbit coupling, which lowers free atoms of Tl, Pb, Bi and Po, the cohesive energy is too high.", "A label such as Ba1 counts that element's sites, in the structure's order.", "The formation energy is relative to bcc Ba, rhombohedral Bi and O₂ molecules.", "The relaxed crystal is itself among the listed phases, one from the Materials Project.", "The gap in r²SCAN is typically 20 to 30% too narrow, by our tests."], "caution": "Some of these results are doubtful; see the notes after them.", "structure": {"cell": {"a": 6.281, "b": 6.312, "c": 14.055, "alpha": 102.6, "beta": 102.38, "gamma": 90.25}, "sites": [["Ba", "1a", 0, 0, 0], ["Ba", "1a", 0.0845, 0.6147, 0.1698], ["Ba", "1a", 0.1819, 0.2287, 0.321], ["Ba", "1a", 0.3598, 0.3812, 0.6905], ["Ba", "1a", 0.5073, 0.495, 0.0008], ["Ba", "1a", 0.6472, 0.7251, 0.3207], ["Ba", "1a", 0.7621, 0.3086, 0.4933], ["Ba", "1a", 0.8612, 0.9127, 0.6879], ["Bi", "1a", 0.2684, 0.805, 0.5044], ["Bi", "1a", 0.428, 0.9435, 0.8431], ["Bi", "1a", 0.5946, 0.1034, 0.1624], ["Bi", "1a", 0.9259, 0.4489, 0.8368], ["O", "1a", -0.0025, 0.5995, 0.4333], ["O", "1a", 0.0754, 0.0514, 0.5573], ["O", "1a", 0.0698, 0.5409, 0.987], ["O", "1a", 0.13, 0.6917, 0.8062], ["O", "1a", 0.1727, 0.2149, 0.8156], ["O", "1a", 0.3296, 0.9337, 0.1832], ["O", "1a", 0.4195, 0.3858, 0.1864], ["O", "1a", 0.4231, 0.7881, 0.6467], ["O", "1a", 0.4311, 0.0451, -0.0017], ["O", "1a", 0.4246, 0.0112, 0.4426], ["O", "1a", 0.4478, 0.5578, 0.4385], ["O", "1a", 0.6736, 0.6756, 0.8588], ["O", "1a", 0.7157, 0.1924, 0.8548], ["O", "1a", 0.7522, 0.8179, 0.1253], ["O", "1a", 0.7617, 0.1308, 0.3125], ["O", "1a", 0.783, 0.3551, 0.6841], ["O", "1a", 0.8417, 0.2823, 0.1337]], "relaxed_in": "r²SCAN", "before_relaxation": {"source": "a calculated one from the Alexandria database", "space_group": "P1", "cell": {"a": 6.357, "b": 6.411, "c": 14.291, "alpha": 102.53, "beta": 102.2, "gamma": 90.4}, "sites": [["Ba", "1a", 0, 0, 0], ["Ba", "1a", 0.0892, 0.6157, 0.1658], ["Ba", "1a", 0.1919, 0.2369, 0.3245], ["Ba", "1a", 0.3663, 0.3908, 0.6915], ["Ba", "1a", 0.5156, 0.493, 0.0009], ["Ba", "1a", 0.6519, 0.7336, 0.3242], ["Ba", "1a", 0.7703, 0.3139, 0.4939], ["Ba", "1a", 0.8667, 0.9238, 0.6889], ["Bi", "1a", 0.276, 0.8139, 0.5081], ["Bi", "1a", 0.431, 0.9486, 0.8444], ["Bi", "1a", 0.5999, 0.1075, 0.1646], ["Bi", "1a", 0.9321, 0.4539, 0.8365], ["O", "1a", 0.0043, 0.6071, 0.4351], ["O", "1a", 0.0811, 0.0622, 0.5593], ["O", "1a", 0.083, 0.5526, 0.9861], ["O", "1a", 0.1337, 0.6986, 0.8026], ["O", "1a", 0.1839, 0.2201, 0.8149], ["O", "1a", 0.3348, 0.9407, 0.1893], ["O", "1a", 0.4274, 0.3937, 0.1922], ["O", "1a", 0.4283, 0.8036, 0.6527], ["O", "1a", 0.4287, 0.0537, 0.0001], ["O", "1a", 0.4331, 0.0178, 0.4442], ["O", "1a", 0.4599, 0.5651, 0.4455], ["O", "1a", 0.6755, 0.6777, 0.86], ["O", "1a", 0.7259, 0.1932, 0.8571], ["O", "1a", 0.7542, 0.8191, 0.1251], ["O", "1a", 0.7747, 0.1333, 0.3139], ["O", "1a", 0.786, 0.3562, 0.6838], ["O", "1a", 0.8458, 0.2852, 0.1321]]}}, "values": {"formation_energy_eV_per_atom": -2.179, "energy_above_hull_meV_per_atom": 12, "cohesive_energy_eV_per_atom": 4.72, "band_gap_eV": 1.18, "gap_is_direct": false, "least_direct_gap_eV": 1.69, "density_g_per_cm3": 6.91, "volume_Å3_per_atom": 18.29, "magnetic_order": "none", "formation_energy_with_spin_orbit_eV_per_atom": -2.117, "band_gap_with_spin_orbit_eV": 1.12, "least_direct_gap_with_spin_orbit_eV": 1.68, "dimensions_of_bonding": 3, "is_polar": true, "nearest_neighbours_Å": {"Bi–O": 2.05, "Ba–O": 2.48}, "neighbours": {"Ba1": "11 O at 2.66 to 3.58 Å [1 more O at 3.73 Å]", "Ba2": "5 O (2 at 2.48, 2 at 2.49 and 1 at 2.56 Å) [BaO₅ square pyramid]", "Ba3 and Ba6": "7 O at 2.65 to 3.13 Å", "Ba4": "7 O at 2.68 to 3.28 Å [2 more O at 3.61 to 3.70 Å]", "Ba5": "8 O at 2.62 to 3.15 Å [2 more O at 3.51 to 3.59 Å]", "Ba7": "6 O at 2.54 to 2.73 Å", "Ba8": "8 O (6 at 2.72 to 2.93 and 2 at 3.49 to 3.54 Å) and 1 Bi at 3.54 Å [1 more O at 3.76 Å]", "Bi1": "5 O at 2.05 to 2.10 Å [BiO₅ trigonal bipyramid]", "Bi2": "6 O (5 at 2.13 to 2.39 and 1 at 2.71 Å)", "Bi3 and Bi4": "6 O at 2.06 to 2.26 Å [BiO₆ octahedron, angles 86 to 97°]", "O1, O2, O10, O11 and O15": "1 Bi at 2.06 to 2.11 Å and 3 Ba at 2.54 to 2.92 Å", "O3 and O16": "1 Bi at 2.06 to 2.09 Å and 5 Ba (3 at 2.49 to 2.90 and 2 at 3.49 to 3.61 Å)", "O4 and O5": "2 Bi at 2.16 to 2.39 Å (155 to 161° apart) and 3 Ba (2 at 2.69 to 2.87 and 1 at 3.15 to 3.24 Å)", "O6 and O7": "1 Bi at 2.08 to 2.10 Å and 4 Ba at 2.48 to 3.05 Å", "O8": "2 Bi at 2.05 and 2.71 Å and 2 Ba at 2.76 and 2.81 Å", "O9": "2 Bi at 2.13 and 2.26 Å (153° apart) and 2 Ba at 2.73 and 2.87 Å", "O12": "2 Bi at 2.17 and 2.31 Å (164° apart) and 3 Ba (1 at 2.87, 1 at 2.96 and 1 at 3.00 Å)", "O13": "2 Bi at 2.18 and 2.34 Å (166° apart) and 4 Ba at 2.89 to 3.28 Å", "O14 and O17": "1 Bi at 2.07 to 2.08 Å and 4 Ba (2 at 2.48 to 2.66 and 2 at 2.98 to 3.13 Å)"}, "shortest_distances_of_other_pairs_Å": {"Ba–Ba": 3.54}, "lowest_mixture_of_other_formulas": [{"formula": "Ba4Bi2O9", "space_group": "P-1", "share_of_atoms": 0.517, "formation_energy_eV_per_atom": -2.152, "structure_is_by_analogy": true}, {"formula": "Ba2BiO4", "space_group": "P1", "share_of_atoms": 0.483, "formation_energy_eV_per_atom": -2.232, "structure_is_by_analogy": true}], "energy_above_that_mixture_meV_per_atom": 12}, "notes_on_the_results": {"notes": ["Through its 5 to 11 O, each Ba shares faces with 0 to 4 Ba and 0 to 5 Bi, edges with 2 to 6 Ba and 0 to 3 Bi, and corners with 2 to 11 Ba and 0 to 6 Bi. Through its 5 to 6 O, each Bi shares faces with 0 to 5 Ba, edges with 2 to 3 Ba, and corners with 1 to 10 Ba and 1 to 6 Bi (Bi–O–Bi 144 to 166°).", "Another structure of this formula, one from the Materials Project in space group Cm, lies 2 meV per atom below the crystal, which counts as a tie, and has nearly the same volume.", "No moments survive from a start with parallel spins.", "The band gap is indirect, from the zone-boundary point k = (0.5, −0.5, 0) to the zone-boundary point k = (0.5, 0, −0.5). The least direct gap lies at the zone-boundary point k = (0.5, 0.5, −0.5). Here k is in the reciprocal axes of the conventional cell."]}, "run_times": {"relaxation_and_ground_state": ["The learned potential PET-MAD, first guess at the structure, which DFT may not use (29 atoms): 12 s on 4 vCPUs (Intel Xeon).", "r²SCAN single point, 2 runs (29 atoms): 23 s (24 k-points, spin-polarised) and 34 s (90 k-points) on 16 vCPUs (AMD EPYC).", "r²SCAN single point (29 atoms, 18 k-points): 22 s on 4 vCPUs (AMD EPYC).", "r²SCAN relaxation (29 atoms, 24 k-points, 8 steps): 38 s on 16 vCPUs (AMD EPYC).", "r²SCAN single point with band energies, 3 runs (29 atoms, 24 k-points): from 25 s (bands at 30 k-points) to 63 s (bands at 110 k-points) on 16 vCPUs (AMD EPYC), summing to 2.5 min.", "r²SCAN+SOC single point with band energies (29 atoms, 18 k-points, bands at 10 k-points): 47 s on 16 vCPUs (AMD EPYC).", "Together these used 79 vCPU-minutes."]}}